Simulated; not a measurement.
{"formula": "Cs2TlCd2Cl7", "space_group": "I4/mmm", "property": "electric field gradients and quadrupole couplings", "method": {"name": "r²SCAN+rVV10", "program": "dft", "known_error": "In our tests on 74 crystals, 83 quadrupole couplings of various elements lay typically 10% from the measured ones, and within 25% four times in five, though small ones can be far off."}, "notes": ["The gradients are for atoms at rest. Vzz is the tensor's principal value of largest size. A coupling is the size of eQVzz/h, for the isotope's tabulated quadrupole moment Q (Stone, IAEA, INDC(NDS)-0833, 2021). A site's number counts its element's sites in the structure's order.", "Spin–orbit coupling is left out, which can move the gradients at and beside Tl. In our tests it moved some heavy elements' by next to nothing, and Bi's in Bi₂Se₃ by over half.", "We haven't compared a gradient at Tl with measurement, so the known error doesn't cover it.", "The remaining notes are on the crystal's structure and ground state.", "Without spin–orbit coupling, the gap in r²SCAN+rVV10 of a halide of Tl or Pb is typically about 10% too narrow."], "values": {"sites": {"Cs": {"Vzz_1e21_V_per_m2": -1.61, "asymmetry": 0.0, "isotope": "133Cs", "quadrupole_coupling_size_MHz": 0.134, "highest_NQR_line_MHz": 0.029}, "Tl": {"Vzz_1e21_V_per_m2": 0.22, "asymmetry": 0.0}, "Cd": {"Vzz_1e21_V_per_m2": -2.63, "asymmetry": 0.0}, "Cl1": {"Vzz_1e21_V_per_m2": 11.3, "asymmetry": 0.0, "Vzz_axis": "along c (towards a neighbouring Cd)", "isotope": "35Cl", "quadrupole_coupling_size_MHz": 22.4, "highest_NQR_line_MHz": 11.2}, "Cl2": {"Vzz_1e21_V_per_m2": 7.5, "asymmetry": 0.0, "Vzz_axis": "along c (towards a neighbouring Cd)", "isotope": "35Cl", "quadrupole_coupling_size_MHz": 14.8, "highest_NQR_line_MHz": 7.41}, "Cl3": {"Vzz_1e21_V_per_m2": 10.7, "asymmetry": 0.07, "Vzz_axis": "at right angles to c (towards a neighbouring Cd)", "isotope": "35Cl", "quadrupole_coupling_size_MHz": 21.1, "highest_NQR_line_MHz": 10.5}}}, "structure": {"cell": {"a": 5.194, "c": 26.919}, "sites": [["Cs", "4e", 0, 0, 0.1799], ["Tl", "2a", 0, 0, 0], ["Cd", "4e", 0, 0, 0.4032], ["Cl", "2b", 0, 0, 0.5], ["Cl", "4e", 0, 0, 0.3076], ["Cl", "8g", 0, 0.5, 0.0903]], "relaxed_in": "r²SCAN+rVV10", "starting_structure": "a calculated one from the Alexandria database"}, "ground_state": {"method": "r²SCAN+rVV10", "program": "dft", "energy_above_hull_meV_per_atom": 27, "magnetic_order": "none"}, "notes_on_the_results": {"notes": ["By Löwdin's projections, Cl1's p orbital along the axis of Vzz holds 1.81 electrons, and the two across it 1.92 each on average; Cl2's p orbital along the axis of Vzz holds 1.80 electrons, and the two across it 1.88 each on average; Cl3's p orbital along the axis of Vzz holds 1.81 electrons, and the two across it 1.89 each on average. These counts move charge from anions to cations, so they compare only between sites with like neighbours, and to about 0.03 electron. In our tests an imbalance of under 0.2 electron followed the gradient poorly."]}, "run_times": {"this_property": ["r²SCAN+rVV10 single point with electric field gradients (12 atoms, 100 k-points): 22 s on 4 vCPUs (Intel Xeon).", "r²SCAN+rVV10 single point (12 atoms, 100 k-points): 30 s on 4 vCPUs (Intel Xeon).", "Together these used 3.5 vCPU-minutes."]}}